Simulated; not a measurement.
{"formula": "Nb2Zn3Al3", "space_group": "Pmmm", "property": "orbital make-up of the electronic states", "method": {"name": "r²SCAN, with Löwdin's projections of the states", "program": "our DFT code", "known_error": "In our tests on 61 crystals, our DFT code and VASP agreed within 0.05 eV on a centre and 1 point on a share nine times in ten, but another choice of orbitals often changes a share by 10 to 60% of itself, and typically moves a centre by 0.1 eV, or by 0.3 for an early metal's d and 0.7 for a metal's p."}, "notes": ["Our DFT code projects the states on free atoms' orbitals, made orthogonal by Löwdin's method, and our own script averages over energy, so counts and shares are approximate.", "A shell's centre is the mean energy of the middle 80% of its filled states, over all its element's atoms, and its marks are the means around their 10% and 90% points. Its count includes its share of the bonds, so a formally empty shell has one too.", "In our tests against measurement (in arXiv:1505.05245 and arXiv:2007.11150), r²SCAN put the d states of Zn and Cd 1.6 to 3.2 eV too high.", "Energies are from the Fermi level, and states are counted down to −17 eV. A shell may have gaps between its marks, so its centre is a mean and needn't be a level. Weight in a distant band can pull a mark far out, and the centre too.", "Densities of states are of both spins, and are converged to about 5%, except beside narrow peaks and in dips. Those at the Fermi level are averaged over about 0.1 eV, so beside a steep edge they take in its tail.", "The rest of the states lies in shells that aren't named, such as most elements' outer s, or in no orbital, as between the atoms. Most metals' empty p shells aren't projected on, so their neighbours' counts and shares take in part of that weight."], "values": {"filled_shells": {"Nb 4d": {"electrons_per_atom": 5.0, "centre_eV": -2.65, "lower_mark_eV": -6.0, "upper_mark_eV": -0.8}, "Zn 3d": {"electrons_per_atom": 9.9, "centre_eV": -7.98, "lower_mark_eV": -8.3, "upper_mark_eV": -7.5}, "Al 3p": {"electrons_per_atom": 2.5, "centre_eV": -4.21, "lower_mark_eV": -8.3, "upper_mark_eV": -1.6}}, "states_at_the_fermi_level_per_eV_per_atom": 0.28, "mean_states_per_eV_per_atom_in_ranges_from_the_fermi_level": {"−1.5 to 0 eV": 0.26, "−0.3 to 0 eV": 0.23, "0 to 0.3 eV": 0.29, "0 to 1.5 eV": 0.59}, "shares_at_the_fermi_level_percent": {"Nb 4d": 61, "Al 3p": 21, "Zn 3d": 2, "the rest": 16}, "states_at_the_fermi_level_per_eV_per_atom_of_its_element": {"Nb 4d": 0.69, "Zn 3d": 0.013, "Al 3p": 0.16}}, "structure": {"cell": {"a": 3.933, "b": 3.977, "c": 7.759}, "sites": [["Nb", "2q", 0, 0, 0.2527], ["Zn", "1e", 0, 0.5, 0], ["Zn", "2t", 0.5, 0.5, 0.2486], ["Al", "1b", 0.5, 0, 0], ["Al", "1d", 0.5, 0, 0.5], ["Al", "1g", 0, 0.5, 0.5]], "relaxed_in": "r²SCAN", "starting_structure": "a calculated one from the Alexandria database"}, "ground_state": {"method": "r²SCAN", "program": "our DFT code", "energy_above_hull_meV_per_atom": 26, "magnetic_order": "none"}, "notes_on_the_results": {"notes": ["Within 1.5 eV of the Fermi level the density of states, per eV and atom and averaged over about 0.1 eV, is highest (0.98) at +1.30 eV. Within 1.5 eV of the Fermi level it is lowest (0.18) at −0.35 eV."]}, "run_times": {"this_property": ["Our DFT code, r²SCAN single point with density of states (8 atoms, 405 k-points, 2,601-point k-mesh for the density of states): 16 s on 16 vCPUs (AMD EPYC)."]}}